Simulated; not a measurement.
{"formula": "TlFe2AuI8", "space_group": "C2/m", "property": "Bader charges", "method": {"name": "r²SCAN+U+rVV10 (U = 2.5 eV on Fe), with Bader's analysis of the density", "program": "our DFT code", "known_error": "In our tests on over 100 crystals, our DFT code's and VASP's mean charges of an element differed by 0.01 e in the median, and by about 0.3 e at most, in perchlorates, where our DFT code's match a calculation with all the electrons."}, "notes": ["Sites are numbered by element in the order of the structure's list, and are given only where an element's atoms differ by 0.05 e or more.", "A Bader charge is not an oxidation state: in a salt it's usually smaller, and in an alloy it also counts how the atoms share the space.", "Our own script averages the atoms' charges, and gives any maximum of the density on a bond between two like atoms of a non-metal or metalloid to those atoms.", "The values leave out spin–orbit coupling.", "The remaining notes are on the crystal's structure and ground state.", "In our tests on five chlorides and bromides, the gap in r²SCAN with a U was up to 1.5 eV too narrow.", "r²SCAN+U+rVV10 can choose the wrong magnetic order, or give one to a crystal that really has none."], "caution": "The crystal's structure or ground state is in some doubt; see the notes after the results.", "values": {"mean_charges_e": {"Tl": 0.64, "Fe": 1.11, "Au": 0.14, "I": -0.37}, "charges_of_unlike_sites_e": {"I1": -0.27, "I2": -0.45, "I3": -0.38}, "mean_basin_volumes_Å3": {"Tl": 34.8, "Fe": 14.6, "Au": 23.8, "I": 47.1}}, "structure": {"cell": {"a": 11.28, "b": 8.462, "c": 9.977, "beta": 96.46}, "sites": [["Tl", "2a", 0, 0, 0], ["Fe", "4i", 0.3802, 0, 0.7299], ["Au", "2c", 0, 0, 0.5], ["I", "4i", 0.242, 0, 0.5037], ["I", "4i", 0.2956, 0, 0.9556], ["I", "8j", -0.017, 0.2571, 0.2759]], "relaxed_in": "r²SCAN+U+rVV10 (U = 2.5 eV on Fe)", "starting_structure": "a calculated one from the Alexandria database"}, "ground_state": {"method": "r²SCAN+U+rVV10", "program": "our DFT code", "energy_above_hull_meV_per_atom": 130, "magnetic_order": "antiferromagnetic"}, "notes_on_the_results": {"notes": ["The remaining notes are on the crystal's structure and ground state.", "The crystal's relaxation moved far from the starting structure.", "The ground state's band edges weren't searched for again with spin–orbit coupling, so its gap with that may be too wide."]}, "run_times": {"this_property": ["Our DFT code, r²SCAN+U+rVV10 single point with Bader charges (24 atoms, 48 k-points, spin-polarised): 3.9 min on 16 vCPUs (Intel Xeon)."]}}